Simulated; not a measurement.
{"material": "amorphous Ge₀.₈Sc₀.₂O₁.₉ on GaN", "family": "amorphous insulators on GaN and silicon carbide", "design": {"channel": "GaN", "host": "Ge", "guest": "Sc", "share": 0.2, "nitrogen": 0}, "what": "one cell of amorphous Ge₀.₈Sc₀.₂O₁.₉", "formula": "Sc8Ge32O76", "method": "Quenched from the melt with the learned potential PET-MAD, which also gave the vibrations, and relaxed with its cell in r²SCAN (our DFT code). The gap with vibrations is from one snapshot, so its difference from the gap at rest is noisy. A gap is at Γ. It passes over one filled level for every 20 anions, and up to as many empty ones that are spread over fewer than ten atoms. The optical permittivity is from r²SCAN in VASP.", "check_against_measurements": {"summary": "Barriers for holes were compared with 18 photoemission values from three groups, mostly of simple oxides on GaN. A change of insulator within one group's values was 0.63 eV off, against 1.03 eV for predicting no change, but among the metal oxides alone it was hardly better than predicting no change. Barriers for electrons failed the same check (1.6 eV off, no better than no change), and oxynitrides, the interface's own dipole and the other properties are unchecked.", "properties": {"barrier for holes": {"bar": "missed, with an error in a change of 0.63 eV, where 0.5 was allowed and predicting no change gives 1.03", "least_change_taken_as_resolved": "0.65 eV"}}, "failed": {"barrier for electrons": "an error in a change of 1.63 eV, against a bar of 0.50 and 1.60 for predicting no change"}}, "known_limit": "Against 12 measured cases on GaN and SiC, ten of this method's conduction edges were within about 0.8 eV, as often high as low. MgO's was about 3 eV too low, and that of an oxide of Al and Ti 1.5 eV too high. So a change in the barrier for electrons between insulators was no better than predicting none.", "caveats": ["By our own rule, a cell is partly crystallised if its cations' strongest Bragg peak is over half a perfect crystal's. Glassy ones have 0.15 to 0.4 of it, and some lie between.", "The hybrid's gaps of these glasses can miss those of real films by about 2 eV either way. Silica's is 9.9 eV against a measured 8.9 (Afanas'ev and Stesmans, 2000), and MgO's barriers on GaN are 2.3 eV for holes and 0.1 for electrons, against a measured 1.2 and 2.8 (Supardan and colleagues, 2019)."], "quench_ps": 13.8, "partly_crystallised": false, "density_g_cm3": 3.365, "optical_permittivity_zz": 2.67, "gap_ev": {"r2scan": 3.606, "hse06": 4.749, "dielectric_dependent_pbe0": 6.787, "dielectric_dependent_pbe0_with_vibrations": 6.406}, "cations": {"Ge": {"anions_around": 4.125, "median_bond_angstrom": 1.753}, "Sc": {"anions_around": 5.875, "median_bond_angstrom": 2.151}}, "largest_force_left_ev_angstrom": 0.04, "structure_from_learned_potential": {"lattice_angstrom": [[12.526, 0.0, 0.0], [0.0, 12.526, 0.0], [0.0, 0.0, 12.526]], "sites_fractional": [["Ge", 0.3546, 0.4914, 0.862], ["O", 0.5833, 0.1727, 0.2314], ["O", 0.404, 0.5835, 0.9594], ["O", 0.4588, 0.2697, 0.7695], ["O", 0.3488, 0.4518, 0.1322], ["O", 0.578, 0.7678, 0.0412], ["Ge", 0.6895, 0.2735, 0.5491], ["Ge", 0.391, 0.4539, 0.4704], ["O", 0.3248, 0.3719, 0.9221], ["Sc", 0.5799, 0.5962, 0.9819], ["O", 0.783, 0.8523, 0.0845], ["O", 0.9847, 0.4796, 0.4437], ["Sc", 0.105, 0.5807, 0.9058], ["Sc", 0.2179, 0.6333, 0.6572], ["O", 0.4506, 0.5039, 0.7586], ["O", 0.1174, 0.0044, 0.5043], ["O", 0.8924, 0.9946, 0.4904], ["Sc", 0.8586, 0.9956, 0.3376], ["O", 0.3246, 0.0082, 0.4122], ["O", 0.2882, 0.4951, 0.5618], ["Ge", 0.8103, 0.7751, 0.1992], ["Ge", 0.0132, 0.1987, 0.2199], ["O", 0.9109, 0.1174, 0.2549], ["O", 0.8809, 0.8477, 0.2871], ["Ge", 0.6341, 0.1318, 0.3525], ["Ge", 0.4213, 0.8191, 0.8855], ["O", 0.9361, 0.4472, 0.1446], ["O", 0.8691, 0.7469, 0.7745], ["O", 0.3911, 0.3163, 0.5156], ["O", 0.3578, 0.4818, 0.342], ["O", 0.7044, 0.0168, 0.3446], ["O", 0.7258, 0.6859, 0.9197], ["O", 0.4787, 0.9035, 0.6026], ["O", 0.512, 0.7168, 0.8319], ["Ge", 0.3844, 0.2601, 0.6563], ["Ge", 0.0202, 0.3437, 0.4342], ["O", 0.1879, 0.6387, 0.0228], ["O", 0.0945, 0.4849, 0.6437], ["O", 0.315, 0.0251, 0.1777], ["Ge", 0.8262, 0.529, 0.1427], ["Ge", 0.3185, 0.6566, 0.0506], ["O", 0.369, 0.6535, 0.181], ["Sc", 0.6077, 0.2171, 0.7806], ["O", 0.9305, 0.2656, 0.5071], ["O", 0.1377, 0.6537, 0.5227], ["O", 0.1308, 0.1241, 0.2375], ["Ge", 0.8527, 0.383, 0.8181], ["Ge", 0.8471, 0.6382, 0.8604], ["O", 0.2569, 0.8381, 0.5679], ["O", 0.093, 0.686, 0.7496], ["Ge", 0.2595, 0.1549, 0.1949], ["Ge", 0.5982, 0.0073, 0.8664], ["Ge", 0.9922, 0.3748, 0.0375], ["Sc", 0.5199, 0.0557, 0.5937], ["O", 0.0163, 0.2483, 0.0893], ["Ge", 0.5687, 0.2928, 0.1641], ["O", 0.3289, 0.8396, 0.7797], ["O", 0.6985, 0.9117, 0.8873], ["Ge", 0.2184, 0.9217, 0.4609], ["Ge", 0.9791, 0.7429, 0.6894], ["Ge", 0.3725, 0.8335, 0.6463], ["O", 0.4792, 0.9432, 0.9027], ["Ge", 0.9958, 0.9885, 0.5766], ["O", 0.5758, 0.2225, 0.6093], ["O", 0.3318, 0.2174, 0.2951], ["O", 0.8289, 0.517, 0.7861], ["O", 0.4732, 0.2693, 0.0659], ["O", 0.9862, 0.1015, 0.6638], ["O", 0.7083, 0.4103, 0.5786], ["O", 0.9549, 0.6185, 0.9401], ["O", 0.4456, 0.861, 0.2613], ["O", 0.1479, 0.3206, 0.4915], ["O", 0.0234, 0.3134, 0.3021], ["O", 0.5246, 0.6094, 0.3179], ["O", 0.545, 0.5749, 0.1288], ["O", 0.6226, 0.6152, 0.6638], ["Ge", 0.6647, 0.5999, 0.318], ["O", 0.7735, 0.2062, 0.6434], ["O", 0.6897, 0.3066, 0.0911], ["Sc", 0.5147, 0.7369, 0.194], ["Sc", 0.3744, 0.1675, 0.431], ["O", 0.5726, 0.4452, 0.9365], ["O", 0.0879, 0.4323, 0.9598], ["O", 0.0111, 0.8724, 0.6515], ["O", 0.7459, 0.5114, 0.0257], ["O", 0.8785, 0.3565, 0.9527], ["O", 0.5339, 0.3953, 0.2517], ["O", 0.2191, 0.8614, 0.3335], ["O", 0.2424, 0.5504, 0.8028], ["O", 0.5058, 0.5045, 0.5265], ["O", 0.9398, 0.3166, 0.7327], ["O", 0.6835, 0.7284, 0.2548], ["O", 0.7465, 0.5056, 0.2566], ["O", 0.5978, 0.0515, 0.7315], ["Ge", 0.3327, 0.9337, 0.2809], ["Ge", 0.4955, 0.6299, 0.7196], ["O", 0.9307, 0.6499, 0.5921], ["O", 0.7042, 0.5997, 0.4526], ["O", 0.3902, 0.6887, 0.6417], ["O", 0.6164, 0.1337, 0.9159], ["Ge", 0.1936, 0.3946, 0.6002], ["O", 0.7206, 0.3305, 0.8423], ["Ge", 0.446, 0.5102, 0.2237], ["Ge", 0.6901, 0.3856, 0.9776], ["Ge", 0.0305, 0.5691, 0.539], ["Ge", 0.6395, 0.5294, 0.5527], ["O", 0.3565, 0.7872, 0.0033], ["O", 0.2565, 0.3123, 0.6915], ["O", 0.3748, 0.13, 0.6018], ["O", 0.2558, 0.2368, 0.0823], ["Ge", 0.3515, 0.3358, 0.0553], ["O", 0.8713, 0.6597, 0.1518], ["O", 0.522, 0.1054, 0.4351], ["Ge", 0.6975, 0.812, 0.9831], ["Ge", 0.9135, 0.2165, 0.6366], ["O", 0.7017, 0.2419, 0.415]]}, "structure_after_r2scan": {"lattice_angstrom": [[13.297, 0.068, 0.333], [0.068, 11.433, 0.065], [0.333, 0.065, 12.67]], "sites_fractional": [["Ge", 0.3518, 0.4778, 0.8641], ["O", 0.5742, 0.1388, 0.2405], ["O", 0.4017, 0.5748, 0.9558], ["O", 0.4214, 0.2736, 0.7537], ["O", 0.3436, 0.441, 0.1367], ["O", 0.5879, 0.7679, 0.0241], ["Ge", 0.6936, 0.2843, 0.5381], ["Ge", 0.3922, 0.4527, 0.4705], ["O", 0.3264, 0.3484, 0.9319], ["Sc", 0.5856, 0.5795, 0.9715], ["O", 0.7733, 0.874, 0.0755], ["O", 0.0359, 0.5471, 0.4139], ["Sc", 0.1117, 0.5851, 0.9208], ["Sc", 0.2274, 0.6495, 0.6753], ["O", 0.4527, 0.4934, 0.7647], ["O", 0.1214, 0.9567, 0.479], ["O", 0.9075, 0.9522, 0.4917], ["Sc", 0.858, 0.9857, 0.3518], ["O", 0.3214, 0.9676, 0.4276], ["O", 0.2941, 0.5043, 0.5638], ["Ge", 0.7925, 0.7773, 0.182], ["Ge", 0.0162, 0.2028, 0.2321], ["O", 0.9169, 0.1299, 0.2915], ["O", 0.8655, 0.838, 0.2706], ["Ge", 0.6282, 0.1257, 0.3619], ["Ge", 0.4445, 0.8329, 0.9092], ["O", 0.9001, 0.4181, 0.1296], ["O", 0.8907, 0.7709, 0.7907], ["O", 0.3768, 0.3019, 0.5129], ["O", 0.3553, 0.4822, 0.3472], ["O", 0.7132, 0.0159, 0.3728], ["O", 0.74, 0.6898, 0.9144], ["O", 0.493, 0.8989, 0.6253], ["O", 0.5227, 0.7199, 0.84], ["Ge", 0.3506, 0.247, 0.6496], ["Ge", 0.0376, 0.392, 0.4087], ["O", 0.2029, 0.6517, 0.0222], ["O", 0.1066, 0.5147, 0.6269], ["O", 0.2773, 0.9764, 0.1989], ["Ge", 0.7939, 0.504, 0.1237], ["Ge", 0.3242, 0.6481, 0.0565], ["O", 0.3676, 0.6483, 0.1856], ["Sc", 0.5653, 0.2744, 0.7811], ["O", 0.9354, 0.3509, 0.4913], ["O", 0.1611, 0.7109, 0.5334], ["O", 0.1235, 0.1235, 0.2652], ["Ge", 0.8599, 0.3728, 0.8162], ["Ge", 0.8626, 0.6442, 0.8657], ["O", 0.2648, 0.8486, 0.6169], ["O", 0.1051, 0.7031, 0.7643], ["Ge", 0.2471, 0.126, 0.2142], ["Ge", 0.5977, 0.0418, 0.8836], ["Ge", 0.9877, 0.358, 0.0341], ["Sc", 0.5271, 0.0655, 0.6106], ["O", 0.0159, 0.2245, 0.0956], ["Ge", 0.5524, 0.2662, 0.1682], ["O", 0.3556, 0.8687, 0.8135], ["O", 0.6991, 0.9436, 0.8865], ["Ge", 0.2196, 0.8561, 0.4823], ["Ge", 0.9997, 0.7736, 0.7101], ["Ge", 0.38, 0.8539, 0.6767], ["O", 0.4947, 0.9673, 0.9411], ["Ge", 0.0113, 0.9882, 0.5562], ["O", 0.5907, 0.242, 0.6195], ["O", 0.3304, 0.1825, 0.3014], ["O", 0.8412, 0.5213, 0.7878], ["O", 0.4613, 0.2386, 0.0773], ["O", 0.0125, 0.1395, 0.5822], ["O", 0.7104, 0.4316, 0.5693], ["O", 0.9636, 0.6139, 0.9395], ["O", 0.454, 0.8648, 0.2607], ["O", 0.1508, 0.3438, 0.4656], ["O", 0.0352, 0.3466, 0.2816], ["O", 0.5158, 0.6096, 0.3017], ["O", 0.5329, 0.5609, 0.1112], ["O", 0.6062, 0.6292, 0.6529], ["Ge", 0.6467, 0.6016, 0.3023], ["O", 0.7945, 0.1986, 0.5807], ["O", 0.6696, 0.2857, 0.0977], ["Sc", 0.5085, 0.7424, 0.1696], ["Sc", 0.3766, 0.1316, 0.434], ["O", 0.5722, 0.4105, 0.9072], ["O", 0.0924, 0.4318, 0.9871], ["O", 0.0261, 0.9181, 0.6787], ["O", 0.7269, 0.4786, 0.0069], ["O", 0.9121, 0.3222, 0.9298], ["O", 0.5147, 0.3777, 0.2535], ["O", 0.253, 0.7862, 0.3602], ["O", 0.2451, 0.5414, 0.8086], ["O", 0.5058, 0.4887, 0.5211], ["O", 0.9316, 0.3141, 0.7112], ["O", 0.6673, 0.7372, 0.2332], ["O", 0.7206, 0.491, 0.2438], ["O", 0.5738, 0.0853, 0.7559], ["Ge", 0.3318, 0.8944, 0.2988], ["Ge", 0.4944, 0.6334, 0.7293], ["O", 0.9618, 0.6937, 0.5976], ["O", 0.6785, 0.621, 0.4334], ["O", 0.3878, 0.6939, 0.6712], ["O", 0.6049, 0.1867, 0.9243], ["Ge", 0.1908, 0.404, 0.5804], ["O", 0.739, 0.3105, 0.8371], ["Ge", 0.4357, 0.5041, 0.2239], ["Ge", 0.6714, 0.3313, 0.9651], ["Ge", 0.0566, 0.6182, 0.5298], ["Ge", 0.6258, 0.5433, 0.5396], ["O", 0.3877, 0.787, 0.0292], ["O", 0.2255, 0.2973, 0.6712], ["O", 0.3739, 0.1036, 0.608], ["O", 0.2531, 0.2085, 0.0966], ["Ge", 0.3459, 0.3117, 0.0653], ["O", 0.8343, 0.6491, 0.1196], ["O", 0.5237, 0.0957, 0.4508], ["Ge", 0.7029, 0.8245, 0.9739], ["Ge", 0.9182, 0.2452, 0.5912], ["O", 0.6724, 0.2629, 0.4054]]}, "run_times": ["r²SCAN and HSE06 on the channel's crystal in our DFT code (4 atoms): 11 s on 16 vCPUs (Intel Xeon).", "melt, quench and vibrations of the glass with PET-MAD, 6 runs (116 atoms): 2,376 to 3,223 s each on 4 vCPUs (AMD EPYC).", "r²SCAN relaxation of the glass in our DFT code, 6 runs (116 atoms): 226 to 711 s each on 16 vCPUs (AMD EPYC, Intel Xeon).", "levels of the glass in our DFT code, once with HSE06 and twice with dielectric-dependent PBE0, 6 runs (116 atoms): 438 to 780 s each on 16 vCPUs (AMD EPYC).", "melt and quench of the insulator on the channel with PET-MAD, 10 runs (293 atoms): 1,274 to 1,779 s each on 16 vCPUs (AMD EPYC).", "r²SCAN relaxation of the stack in our DFT code, 10 runs (383 atoms): 318 to 1,146 s each on 16 vCPUs (AMD EPYC)."]}